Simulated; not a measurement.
{"formula": "CaPt2Ge2", "space_group": "P4/nmm", "property": "plasma frequency and Fermi velocity", "method": {"name": "r²SCAN", "program": "The DFT code and BoltzTraP2 26.3.1", "known_error": "In our tests on 28 metals, its plasma frequencies missed the measured ones by 13% in the median and were mostly too high, most of all in the magnets Fe and FeSn, at 1.7 and 2.6 times the measured."}, "notes": ["BoltzTraP2 interpolated the bands from 276 irreducible k-points. The sums over the Fermi surface are at 300 K, without spin–orbit coupling. The plasma frequency is Drude's, unscreened. All electrons are taken to have one mean free path λ, which isn't calculated. Correlations that make electrons heavier are left out."], "structure": {"origin_choice": 2, "cell": {"a": 4.302, "c": 10.151}, "sites": [["Ca", "2c", 0.25, 0.25, 0.2521], ["Pt", "2a", 0.75, 0.25, 0], ["Pt", "2c", 0.25, 0.25, 0.6274], ["Ge", "2b", 0.75, 0.25, 0.5], ["Ge", "2c", 0.25, 0.25, 0.8699]], "relaxed_in": "r²SCAN", "starting_structure": "a calculated one from the Materials Project"}, "values": {"plasma_frequency_eV": 4.88, "rms_fermi_velocity_1e5_m_per_s": 6.47, "resistivity_times_mean_free_path_1e-16_ohm_m2": 13.7, "lowest_plasma_frequency_eV": 1.85, "highest_plasma_frequency_eV": 5.83, "resistivity_times_mean_free_path_along_best_axis_1e-16_ohm_m2": 9.59, "resistivity_times_mean_free_path_along_worst_axis_1e-16_ohm_m2": 94.5}, "ground_state": {"method": "r²SCAN", "program": "dft", "energy_above_hull_meV_per_atom": 15, "magnetic_order": "none"}, "notes_on_the_results": {"notes": ["The plasma frequency is 5.83 eV in the ab plane and 1.85 along c, with a root mean square of 4.88.", "The resistivity times λ is 9.59 × 10⁻¹⁶ Ω m² in the ab plane and 94.5 along c, with a harmonic mean of 13.7.", "The remaining notes are on the crystal's structure and ground state.", "The crystal's relaxation began in space group P2_1 with 10 atoms in the primitive cell, and ended within 0.03 Å of the higher symmetry of space group P4/nmm.", "The crystal lies 15 meV per atom above another structure of this formula, one from OQMD in space group P2_1/c."]}, "run_times": {"this_property": ["r²SCAN single point with band energies (10 atoms, 256 k-points, bands at 50 k-points): 19 s on 4 vCPUs (AMD EPYC).", "r²SCAN single point with band energies, 4 runs (10 atoms, 256 k-points): from 11 s (bands at 276 k-points) to 29 s (bands at 320 k-points) on 16 vCPUs, summing to 69 s.", "BoltzTraP2, band interpolation and Boltzmann transport, 3 runs (10 atoms, 7 bands): from 4 s (50 irreducible k-points) to 6 s (276 irreducible k-points) on 4 vCPUs (Intel Xeon), summing to 15 s.", "Together these used 21 vCPU-minutes."]}}